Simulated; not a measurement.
{"formula": "Ca2AgAtO6", "space_group": "R3", "property": "relaxed structure and formation energy", "method": {"name": "r²SCAN", "program": "our DFT code", "known_error": "On oxides and halides in our tests, it missed measured formation enthalpies by 0.07 eV per atom and volumes by 1% on average."}, "notes": ["A learned potential took the relaxation's first steps, and DFT finished it. No distortion of lower symmetry was looked for, except any that an order of spins or orbitals brings, so the crystal may be unstable against one.", "The hull is built from a list of measured and predicted phases of these elements, in the same method. Most of those were relaxed by a learned potential and then loosely by DFT, which in a few left the potential's cell as it was.", "A label such as Ca1 counts that element's sites, in the structure's order.", "Our list of phases has no other structure of this formula, so none was compared.", "Nearly all the compounds of At from which the hull is built are copies of like elements' compounds, so a missing competing phase is likelier than usual.", "Spin–orbit coupling, left out unless a result names it, is strong in At. In our r²SCAN tests it raised four astatides' formation energies by 0.2 eV per At atom, lowered KAtF₄'s by as much, and narrowed the astatides' gaps by up to 0.9 eV.", "Astatine has no stable isotope, so this crystal is radioactive.", "r²SCAN puts Cu's and Ag's filled d levels too high, so such a compound's gap is typically 0.8 to 1.5 eV too narrow, and can close."], "caution": "Some of these results are doubtful; see the notes after them.", "structure": {"cell": {"a": 5.784, "c": 14.871}, "sites": [["Ag", "3a", 0, 0, 0], ["Ca", "3a", 0, 0, 0.2177], ["Ca", "3a", 0, 0, 0.725], ["At", "3a", 0, 0, 0.512], ["O", "9b", 0.017, 0.7353, 0.5983], ["O", "9b", 0.0614, 0.3461, 0.1077]], "relaxed_in": "r²SCAN", "before_relaxation": {"source": "a guess, made by putting other elements into another crystal's structure, with its cell estimated from like compounds, by learned potentials and a fit to DFT's volumes", "space_group": "R3", "cell": {"a": 5.783, "c": 14.883}, "sites": [["Ag", "3a", 0, 0, 0], ["Ca", "3a", 0, 0, 0.2192], ["Ca", "3a", 0, 0, 0.7241], ["At", "3a", 0, 0, 0.5088], ["O", "9b", 0.0235, 0.7376, 0.5988], ["O", "9b", 0.0578, 0.3348, 0.1059]]}}, "values": {"formation_energy_eV_per_atom": -1.501, "energy_above_hull_meV_per_atom": 56, "band_gap_eV": 0.0, "states_at_fermi_level_per_eV_per_atom": 0.06, "unenhanced_sommerfeld_coefficient_mJ_per_K2_per_mol_of_atoms": 0.14, "density_g_per_cm3": 5.71, "volume_Å3_per_atom": 14.36, "magnetic_order": "none", "formation_energy_with_spin_orbit_eV_per_atom": -1.428, "band_gap_with_spin_orbit_eV": 0.0, "states_at_fermi_level_with_spin_orbit_per_eV_per_atom": null, "dimensions_of_bonding": 3, "is_polar": true, "nearest_neighbours_Å": {"At–O": 2.03, "Ag–O": 2.29, "Ca–O": 2.3}, "neighbours": {"Ag": "6 O (3 at 2.29 and 3 at 2.45 Å) [AgO₆ octahedron, angles 82 to 102°]", "Ca1": "6 O (3 at 2.30 and 3 at 2.47 Å)", "Ca2": "6 O (3 at 2.36 and 3 at 2.46 Å) [CaO₆ octahedron, angles 68 to 111°]", "At": "6 O (3 at 2.03 and 3 at 2.04 Å)", "O1": "1 At at 2.04 Å, 1 Ag at 2.29 Å and 2 Ca at 2.30 and 2.46 Å", "O2": "1 At at 2.03 Å, 2 Ca at 2.36 and 2.47 Å and 1 Ag at 2.45 Å"}, "shortest_distances_of_other_pairs_Å": {"Ag–Ca": 3.24}, "lowest_mixture_of_other_formulas": [{"formula": "Ca3AtO6", "space_group": "R-3", "share_of_atoms": 0.444, "formation_energy_eV_per_atom": -2.19, "structure_is_by_analogy": true}, {"formula": "CaAg2O4", "space_group": "I4_1/a", "share_of_atoms": 0.272, "formation_energy_eV_per_atom": -1.112, "structure_is_from": "the Materials Project"}, {"formula": "CaAt2O6", "space_group": "P2_1/c", "share_of_atoms": 0.25, "formation_energy_eV_per_atom": -1.103, "structure_is_by_analogy": true}, {"formula": "Ag2O", "space_group": "Pn-3m", "share_of_atoms": 0.033, "formation_energy_eV_per_atom": -0.148, "structure_is_from": "the Materials Project"}], "energy_above_that_mixture_meV_per_atom": 56}, "notes_on_the_results": {"notes": ["The values with spin–orbit coupling rest on a further run, with no atom moved. All the others leave it out. In our tests on six compounds, our DFT code and VASP differed by 0.01 eV per atom on average in the coupling's effect on the formation energy. The states vary steeply with energy near the Fermi level, so their average can be far from the density at that level itself.", "The states at the Fermi level are averaged over about 0.1 eV. Its bands overlap so little that this average may be what gives it most of them, so they and the Sommerfeld coefficient are only rough.", "Through its 6 O, Ag shares a face with 1 Ca, edges with 3 Ca, and corners with 3 Ca and 6 At. Through its 6 O, Ca1 shares a face with 1 Ag, edges with 3 At, and corners with 3 Ag and 6 Ca (Ca–O–Ca 116 to 125°). Through its 6 O, Ca2 shares a face with 1 At, edges with 3 Ag, and corners with 6 Ca (Ca–O–Ca 116 to 125°) and 3 At. Through its 6 O, At shares a face with 1 Ca, edges with 3 Ca, and corners with 6 Ag and 3 Ca.", "The formation energy is relative to fcc Ag, fcc Ca, solid At₂ (a calculated form, as the solid has never been made) and O₂ molecules.", "The relaxed crystal is itself among the listed phases, one built by analogy with a form of Ca₂AgIO₆.", "No lower state came from starting with parallel spins.", "It has no gap, as the valence and conduction bands overlap, by at least 0.04 eV.", "With spin–orbit coupling it has no gap, as the valence and conduction bands overlap by at least 0.02 eV. Without it there is none, as they overlap by at least 0.04 eV. The two overlaps come from different k-points, so a change in them needn't all be the coupling's."]}, "run_times": {"relaxation_and_ground_state": ["The learned potential PET-MAD, first guess at the structure, which DFT may not use (10 atoms): 11 s on 4 vCPUs (Intel Xeon).", "Our DFT code, r²SCAN single point, 4 runs (10 atoms): from 9 s (5×5×5 k-mesh, light settings) to 41 s (4×4×4 k-mesh, spin-polarised) on 4 vCPUs, summing to 1.7 min.", "Our DFT code, r²SCAN single point (10 atoms, 9×9×9 k-mesh): 9 s on 16 vCPUs (AMD EPYC).", "Our DFT code, r²SCAN relaxation (10 atoms, 320 k-points, 10 steps): 45 s on 16 vCPUs (AMD EPYC).", "Our DFT code, r²SCAN single point with band energies, 2 runs (10 atoms, 7×7×7 k-mesh): 28 s (bands at 294 k-points) and 83 s (bands at 981 k-points) on 16 vCPUs (Intel Xeon).", "Our DFT code, r²SCAN single point with band energies (10 atoms, 7×7×7 k-mesh, bands at 10 k-points): 58 s on 4 vCPUs (Intel Xeon).", "Our DFT code, r²SCAN single point with density of states (10 atoms, 5×5×5 k-mesh, 10×10×10 k-mesh for the density of states): 11 s on 16 vCPUs (Intel Xeon).", "Our DFT code, r²SCAN+SOC single point with density of states (10 atoms, 5×5×5 k-mesh, 10×10×10 k-mesh for the density of states): 36 s on 16 vCPUs (AMD EPYC).", "Our DFT code, r²SCAN+SOC single point with band energies (10 atoms, 5×5×5 k-mesh, bands at 10 k-points): 33 s on 16 vCPUs (Intel Xeon).", "Together these used 77 vCPU-minutes."]}}